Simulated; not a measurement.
{"formula": "RbKAgSb", "space_group": "P2_1/m", "property": "refractive index and optical absorption", "method": {"name": "r²SCAN+rVV10 by independent particles, moved to HSE06's gap, without excitons, local fields, phonons or spin–orbit coupling", "program": "dft", "known_error": "In our tests on 54 crystals with direct gaps over 1.2 eV, it missed the refractive index measured below the gap by 3% on average, while Abbe numbers were about a quarter too high, and absorption near the edge was often only half the measured."}, "notes": ["If p, d or f levels of Sb form a band edge, spin–orbit coupling mixes them, which can brighten a weak or forbidden transition, though not one that parity forbids, and can shrink the spread between polarisations.", "The onsets share the error of HSE06's gap. In our tests on 80 compounds of Cu or Ag, HSE06 missed the measured gap by 0.35 eV on average, and was usually too narrow.", "The remaining notes are on the crystal's structure and ground state.", "The gap in r²SCAN+rVV10 is typically 20 to 30% too narrow, by our tests."], "caution": "Some of these results are doubtful; see the notes after them.", "values": {"refractive_index_at_long_wavelengths": 2.61, "electronic_permittivity": 6.83, "refractive_index_at_589_nm": 3.34, "refractive_index_at_589_nm_by_polarisation": {"at 36° from a": 2.77, "at 50° from c": 3.56, "along b": 3.61}, "birefringence_at_long_wavelengths": 0.452, "birefringence_at_589_nm": 0.836, "abbe_number": null, "onset_of_direct_absorption_at_1_per_μm_eV": 2.18, "onset_above_band_gap_eV": 0.5, "onset_of_direct_absorption_at_10_per_μm_eV": 2.4, "direct_absorption_at_589_nm_per_μm": 0.52, "efficiency_of_an_ideal_solar_cell_0.5_μm_thick_by_direct_absorption_percent": 17.0}, "structure": {"cell": {"a": 6.491, "b": 6.281, "c": 7.081, "beta": 104.07}, "sites": [["Rb", "2e", 0.4553, 0.25, 0.8245], ["K", "2e", 0.8101, 0.25, 0.4958], ["Ag", "2a", 0, 0, 0], ["Sb", "2e", 0.2465, 0.25, 0.2727]], "relaxed_in": "r²SCAN+rVV10", "starting_structure": "a calculated one from the Open Quantum Materials Database"}, "ground_state": {"method": "r²SCAN+rVV10", "program": "dft", "energy_above_hull_meV_per_atom": 0, "magnetic_order": "none"}, "notes_on_the_results": {"notes": ["Every transition is moved up by 0.33 eV, which makes the least direct gap 1.82 eV, as in HSE06. The band gap in HSE06 is 1.69 eV, and without phonons nothing is absorbed between the two.", "The transition across r²SCAN+rVV10's least direct gap, at Γ, is weak: its Kane energy 2|p|²/m is 0.29 eV, as a mean over polarisations. The first transition at that point whose mean Kane energy is 1 eV or more lies 0.41 eV higher.", "Direct absorption that is under 1 per μm, but can still matter in a thick piece, begins at the least direct gap of 1.82 eV.", "Some polarisation reaches 1 per μm at 1.91 eV, and at 2.30 eV all of them do, a spread of 0.39 eV. The first polarisation lies at 6° from c and the last at 40° from a, 71° apart.", "Up to 9 eV, the mean ε₂, smoothed by 0.1 eV, has peaks of 14 at 3.1 eV and 7.2 at 4.7 eV.", "Light of 589 nm lies above the direct gap, so the index there is the real part of a complex one, which we haven't tested and which can change fast with the wavelength. The mean index rises by 0.9843 from 656 to 486 nm, for an Abbe number of 2.4, which doesn't count, since the crystal absorbs at or near those wavelengths.", "Sunlight (AM1.5G) offers 22.9 mA/cm² above the band gap of 1.69 eV, of which a film 500 nm thick on a mirror, with no reflection at its front, absorbs 13.4 by direct transitions. With only the radiative loss of a perfect absorber with that gap, a film's efficiency would be 17.0%."]}, "run_times": {"this_property": ["HSE06 single point with band energies (8 atoms, 64 k-points, bands at 1 k-point): 22 s on 16 vCPUs (Intel Xeon).", "r²SCAN+rVV10 single point with independent-particle optics (8 atoms, 60 k-points, 30-point k-mesh for the optics, 101 bands, k·p interpolation between the k-points): 37 s on 4 vCPUs (AMD EPYC).", "r²SCAN+rVV10 single point with independent-particle optics (8 atoms, 60 k-points, 1 k-point for the optics, 14 empty bands): 20 s on 4 vCPUs (AMD EPYC).", "Together these used 9.7 vCPU-minutes."]}}